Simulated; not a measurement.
{"formula": "Nb4FeSi3", "space_group": "I4/mcm", "property": "magnetocrystalline anisotropy and orbital moments", "method": {"name": "r²SCAN with spin–orbit coupling, in the projected form, by second variation, summed by tetrahedra", "program": "dft", "known_error": "On 20 ferromagnetic metals in our tests, given their measured structures and orders, it had the measured easy direction for 16 and the anisotropy constant within a factor of two for 10, but another order can reverse its sign. r²SCAN has no unique form for spins that can tilt. On 60 random magnets with small cells, in the DFT code but with smearing, older PAW data and coarser k-meshes, the spin–orbit part in its multicollinear form, which we trust less, differed from the projected form's by a median of 21%, and had the other sign for 6. In the projected form, second variation came within 10% of self-consistent runs for 56 of the 58 of those that had both."}, "notes": ["The anisotropy is for 0 K, and includes the dipolar energy. We haven't tested the orbital moments against measurements.", "The remaining notes are on the crystal's structure and ground state.", "r²SCAN puts the magnetic metals Cr, Fe and Co too low in energy beside many of their compounds, so one that has been made can seem unstable, most of all where that element is among its competing phases.", "r²SCAN can give a metal moments that are too large, or that the real one lacks, and can choose the wrong order."], "structure": {"cell": {"a": 9.922, "c": 4.906}, "sites": [["Nb", "16k", 0.083, 0.2174, 0], ["Fe", "4b", 0, 0.5, 0.25], ["Si", "4a", 0, 0, 0.25], ["Si", "8h", 0.1518, 0.6518, 0]], "relaxed_in": "r²SCAN", "starting_structure": "a calculated one from the Alexandria database"}, "values": {"anisotropy_constant_MJ_per_m3": -0.32, "anisotropy_energy_meV_per_magnetic_atom": -0.24, "easy_plane_at_right_angles_to": "c", "direction_is_clear_of_the_k_point_error": true, "field_that_turns_it_out_of_the_plane_T": 3.4, "spin_magnetisation_T": 0.24, "orbital_moments_μB": {"spins along c": {"Fe": 0.07}, "spins along a": {"Fe": 0.075}}}, "ground_state": {"method": "r²SCAN", "program": "dft", "energy_above_hull_meV_per_atom": 29, "magnetic_order": "ferromagnetic"}, "notes_on_the_results": {"notes": ["Spin–orbit coupling is added to the collinear state by second variation. In r²SCAN the spin moments within atomic spheres are Fe 2.64 μB.", "The spins lie in the plane at right angles to c. Along c they cost 0.242 meV per magnetic atom more, so K = −0.322 MJ/m³, to within about 0.075 from the k-points and how they are summed.", "In meV per magnetic atom, the energy along a less that along c is made of −0.205 from spin–orbit coupling in second variation with smearing, −0.112 from removing the smearing and +0.075 from the dipolar fields between the atoms (without a sample's shape). Half the change in each element's spin–orbit energy is Nb −0.021, Fe −0.182, Si −0.002. That splits what two elements cause together equally between them, and would add up to the first part if second order were exact. The shares leave out what removing the smearing adds, so they are at best a rough guide to which element causes the anisotropy.", "Orbital moments are means over a site's atoms, projected on orthogonalised (Löwdin) atomic orbitals, in second variation, and positive where parallel to the atom's spin.", "As a magnet it has no easy axis, and so no magnetic hardness.", "The dipolar part is summed over the spin density of the run without spin–orbit coupling. It leaves out each atom's field on itself, taking an atom to be all the points that lie nearest to it. With touching spheres as the atoms, it would be +0.074 meV per magnetic atom, in place of +0.075.", "In its projected form, r²SCAN sees the spin density only along the direction that is being tested, so a tilt of the spins away from that direction has no exchange field.", "The finest k-mesh has 5,184 points. The directions' energies are summed on it by tetrahedra, which have no smearing but converge more slowly with the k-mesh. The density, the spin and orbital moments and the elements' shares have a Gaussian smearing of 0.1 eV. The PAW data and the cutoff, of 561 eV, are the defaults of the DFT code."]}, "run_times": {"this_property": ["r²SCAN single point (16 atoms, 192 k-points, spin-polarised): 36 s on 4 vCPUs (Intel Xeon).", "NumPy and SciPy, dipolar sum over the spin density: 13 s on 4 vCPUs (Intel Xeon).", "r²SCAN single point with force-theorem magnetic anisotropy, continued from the converged state, 2 runs (16 atoms, 192 k-points, spin-polarised): 4.8 min (1,536-point k-mesh for the non-self-consistent bands) and 9.2 min (5,184-point k-mesh for the non-self-consistent bands) on 4 vCPUs (Intel Xeon).", "Together these used 59 vCPU-minutes."]}}